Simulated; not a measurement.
{"formula": "BaWO4", "space_group": "I4_1/a", "property": "each d shell's own U and V, and the gap and moments with them", "method": {"name": "linear response for U and V in r²SCAN, starting from the crystal as relaxed in r²SCAN", "program": "dft", "settings": {"element": "W"}, "run_in": "r²SCAN+U+V", "as_run": ["The DFT code calculated U and V by linear response in r²SCAN, without spin and with no atom moved, and repeated that until they were self-consistent."], "by_quantity": ["band gap: r²SCAN with its own U and V"], "in_general": "U, the repulsion within a d shell, and V, that with the ligands' p shells, come from their occupations' response to shifted levels, self-consistently in r²SCAN, on the ground state's structure and magnetic order. A U belongs to its functional and orbitals, here the 2+ ions'. Gaps missed measured ones by 0.4 eV on average in chlorides, bromides and chalcogenides, and 1 in oxides. MnF₂'s is over 3 eV too narrow. The DFT code calculates the states, their responses and each U and V. Our own scripts take means, gaps and orbitals' shares from its outputs, and the middle of any V that it gives only as a range.", "caveats": ["U and V are calculated, but the orbitals on which they act were chosen here partly for giving gaps nearer to some measured ones, perhaps including this crystal's."]}, "notes": ["The DFT code calculated U and V by linear response in r²SCAN, without spin and with no atom moved, and repeated that until they were self-consistent."], "values": {"mean_U_by_linear_response_in_r²SCAN_in_eV": 2.56, "mean_V_to_the_ligands_by_linear_response_in_r²SCAN_in_eV": 1.16, "band_gap_by_r²SCAN+U+V_in_eV": 5.81, "band_gap_by_r²SCAN+U_with_its_own_U_and_no_V_in_eV": 5.34, "largest_moment_of_an_atom_by_r²SCAN+U+V_in_μB": 0}, "structure": {"origin_choice": 2, "cell": {"a": 5.644, "c": 12.687}, "sites": [["Ba", "4a", 0, 0.25, 0.125], ["W", "4b", 0, 0.25, 0.625], ["O", "16f", 0.125, 0.0196, 0.7036]], "relaxed_in": "r²SCAN", "starting_structure": "a calculated one from the Materials Project"}, "notes_on_the_results": {"notes": ["U: W 2.56 eV. V: W–O 1.16 eV at 1.78 Å.", "Raising the d levels of one W atom drives electrons out of its shell at 0.383 per eV with the potential held, and at 0.168 once the other electrons have responded. U is roughly the difference of those two rates' reciprocals.", "Occupations of the natural d orbitals, out of 1: W, 3.66 electrons, 0.38 × 3, 0.35 × 2 of each spin.", "Band gap: U and V give 5.81 eV, the same U alone gives 5.34 eV, and plain r²SCAN gives 5.25 eV.", "Within 0.3 eV of the k-mesh's band edges, the valence band is 98% O p, and the conduction band 49% W d, 22% O p and 30% other orbitals. Here d is counted on the 2+ ions' orbitals, and the other orbitals are all the rest, such as s bands and the other cations' empty shells."]}, "run_times": {"this_calculation": ["r²SCAN+U+V self-consistent Hubbard parameters by DFPT with ground states and bands (12 atoms, 2×2×2 k-mesh, 9-point q-mesh): 2.1 min on 16 vCPUs (AMD EPYC)."]}}